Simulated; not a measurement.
{"formula": "CsLiPuBr6", "space_group": "P-31c", "property": "relaxed structure and formation energy", "method": {"name": "r²SCAN+rVV10", "program": "dft", "known_error": "On compounds of Pa to Cm in our tests, with or without rVV10, it missed over 50 measured formation enthalpies by 0.07 to 0.08 eV per atom and 147 volumes by 2.2% on average."}, "notes": ["A learned potential took the relaxation's first steps, and DFT finished it. No distortion of lower symmetry was looked for, except any that an order of spins or orbitals brings, so the crystal may be unstable against one.", "The values with spin–orbit coupling rest on a further run, with no atom moved and the spins started along c. All the others leave it out. With Pa to Cm we haven't tested the coupling's effect on the formation energy against measurement, and it can differ much between functionals and between programs.", "The hull is built from a list of measured and predicted phases of these elements, in the same method. Most of those were relaxed by a learned potential and then loosely by DFT, which in a few left the potential's cell as it was.", "In our tests the cohesive energies of Th to Cm missed by up to 1 eV per atom.", "The density takes Pu's mass number as 244.", "The formation energy is relative to bcc Cs, bcc Li, distorted δ-Pu (not its usual form, antiferromagnetic in r²SCAN+rVV10, unlike the real metal) and solid Br₂.", "Our list of phases has no other structure of this formula, so none was compared.", "A partly filled 5f shell has several states in r²SCAN, and a calculation can end in one that is up to 0.1 eV per atom above the lowest, with another gap and another ranking of the magnetic orders.", "The moments on plutonium are the spins alone, without the orbital moment, which opposes the spin and is usually as large or larger. The real moments on plutonium, and their order, may be quite different, or they may vanish.", "Plutonium has no stable isotope, so this crystal is radioactive.", "r²SCAN+rVV10 can choose the wrong magnetic order, or give one to a crystal that really has none."], "caution": "Some of these results are doubtful; see the notes after them.", "structure": {"cell": {"a": 7.031, "c": 16.252}, "sites": [["Cs", "2b", 0, 0, 0], ["Li", "2c", "1/3", "2/3", 0.25], ["Pu", "2d", "2/3", "1/3", 0.25], ["Br", "12i", -0.0033, 0.3603, 0.6534]], "relaxed_in": "r²SCAN+rVV10", "before_relaxation": {"source": "a calculated one from the Alexandria database", "space_group": "P-31c", "cell": {"a": 7.197, "c": 16.49}, "sites": [["Cs", "2b", 0, 0, 0], ["Li", "2c", "1/3", "2/3", 0.25], ["Pu", "2d", "2/3", "1/3", 0.25], ["Br", "12i", 0.0018, 0.3687, 0.6538]]}}, "values": {"formation_energy_eV_per_atom": -1.728, "energy_above_hull_meV_per_atom": 56, "cohesive_energy_eV_per_atom": 3.39, "band_gap_eV": 0.96, "gap_is_direct": false, "least_direct_gap_eV": 1.03, "density_g_per_cm3": 4.12, "volume_Å3_per_atom": 38.66, "magnetic_order": "ferromagnetic", "kind_of_order_is_decided_in_this_method": false, "net_moment_μB_per_formula_unit": 4.0, "formation_energy_with_spin_orbit_eV_per_atom": -1.737, "band_gap_with_spin_orbit_eV": 1.15, "dimensions_of_bonding": 3, "is_polar": false, "nearest_neighbours_Å": {"Li–Br": 2.73, "Pu–Br": 2.76, "Cs–Br": 3.56}, "neighbours": {"Cs": "6 Br at 3.56 Å [CsBr₆ octahedron, angles 76 to 104°]", "Li": "6 Br at 2.73 Å [LiBr₆ octahedron, angles 85 to 95°]", "Pu": "6 Br at 2.76 Å [PuBr₆ octahedron, angles 84 to 95°]", "Br": "1 Li at 2.73 Å, 1 Pu at 2.76 Å and 1 Cs at 3.56 Å"}, "lowest_mixture_of_other_formulas": [{"formula": "Li2PuBr6", "space_group": "C2/m", "share_of_atoms": 0.5, "formation_energy_eV_per_atom": -1.662, "structure_is_by_analogy": true}, {"formula": "Cs2PuBr6", "space_group": "Fm-3m", "share_of_atoms": 0.5, "formation_energy_eV_per_atom": -1.905, "structure_is_by_analogy": true}], "energy_above_that_mixture_meV_per_atom": 56}, "notes_on_the_results": {"notes": ["Through its 6 Br, Li shares edges with 3 Pu. Through its 6 Br, Pu shares edges with 3 Li. That count leaves out Cs.", "The magnetic order is undecided, since the lowest states are too close to rank with confidence.", "A distortion to a lower symmetry strains the crystal by up to 1.2% and shifts atoms by up to 0.06 Å, which is averaged out in the structure that is given.", "The band gap is indirect, from Γ to M. Both edges of the gap belong to the majority spin. The least direct gap within one spin lies at Γ. r²SCAN puts the filled 5f levels of plutonium too high and the empty ones too low, so the real gap may be much wider than r²SCAN's, as it was by 1.5 to 2 eV in our tests of three dioxides."]}, "run_times": {"relaxation_and_ground_state": ["The learned potential PET-OMat, first guess at the structure, which DFT may not use (18 atoms): 16 s on 4 vCPUs (Intel Xeon).", "r²SCAN+rVV10 single point, 12 runs (spin-polarised): from 27 s (18 atoms, 32 k-points, light settings) to 5.8 min (36 atoms, 16 k-points, light settings) on 16 vCPUs (Intel Xeon), summing to 24 min.", "r²SCAN+rVV10 relaxation, 7 runs (spin-polarised): from 1.7 min (18 atoms, 75 k-points, 2 steps) to 16 min (36 atoms, 36 k-points, 2 steps) on 16 vCPUs, summing to 47 min.", "r²SCAN+rVV10 single point with band energies, 3 runs (18 atoms, spin-polarised): from 76 s (75 k-points, bands at 15 k-points) to 3.5 min (75 k-points, bands at 81 k-points) on 16 vCPUs, summing to 6.1 min.", "r²SCAN+rVV10+SOC single point with band energies, 2 runs (18 atoms, 16 k-points): 7.7 min (bands at 15 k-points) and 21 min (with a search for the band edges over many further k-points) on 16 vCPUs (Intel Xeon).", "Together these used 28 vCPU-hours."]}}